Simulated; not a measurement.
{"formula": "NH4BAsO4F", "space_group": "Cc", "property": "spin–orbit splittings at the band edges", "method": {"name": "r²SCAN with spin–orbit coupling", "program": "dft", "known_error": "In our tests on 11 semiconductors with no atom heavier than tellurium, r²SCAN's split-off energies were typically 5% under the measured ones (in Carrier and Wei, arXiv:cond-mat/0403409), while its gaps are usually too narrow, and its spin splittings have had only one test against measurement (Sakano et al., arXiv:1205.3005)."}, "notes": ["The bands, and so the gap, were made self-consistent with spin–orbit coupling, with no atom moved.", "The remaining notes are on the crystal's structure and ground state.", "The gap in r²SCAN+rVV10 is typically 20 to 30% too narrow, by our tests."], "values": {"r²SCAN_gap_without_the_coupling_eV": 5.55, "r²SCAN_gap_with_the_coupling_eV": 5.55, "valence_top_at": "Γ", "conduction_bottom_at": "Γ", "valence_spin_splitting_meV": 0, "valence_spin_splitting_coefficient_α_eV_Å": "under 0.05", "conduction_spin_splitting_meV": 0, "conduction_spin_splitting_coefficient_α_eV_Å": "under 0.05"}, "structure": {"cell": {"a": 4.404, "b": 8.079, "c": 12.468, "beta": 90.14}, "sites": [["N", "4a", 0, 0.1487, 0], ["H", "4a", 0.013, 0.2666, 0.032], ["H", "4a", 0.198, 0.0863, 0.0164], ["H", "4a", 0.3227, 0.4144, 0.5357], ["H", "4a", 0.4634, 0.3455, 0.4193], ["B", "4a", 0.3899, 0.3399, 0.8052], ["As", "4a", 0.397, 0.0174, 0.7223], ["O", "4a", 0.0164, 0.4695, 0.0975], ["O", "4a", 0.1179, 0.1286, 0.2226], ["O", "4a", 0.1658, 0.4736, 0.8169], ["O", "4a", 0.2236, 0.1896, 0.7729], ["F", "4a", 0.0249, 0.1777, 0.4064]], "relaxed_in": "r²SCAN+rVV10", "starting_structure": "a calculated one from the Materials Project"}, "ground_state": {"method": "r²SCAN+rVV10", "program": "dft", "energy_above_hull_meV_per_atom": 20, "magnetic_order": "none"}, "notes_on_the_results": {"notes": ["Without the coupling, neither edge is a threefold level that lies clear of the other bands, so no split-off energy is given.", "Spins at the valence edge: the band's two branches lie within 1 meV of each other. Near Γ they have no splitting that is linear in k, or one with a coefficient under 0.05 eV Å.", "Spins at the conduction edge: the band's two branches lie within 1 meV of each other. Near Γ they have no splitting that is linear in k, or one with a coefficient under 0.05 eV Å."]}, "run_times": {"this_property": ["r²SCAN single point (24 atoms, 50 k-points): 16 s on 4 vCPUs (AMD EPYC).", "r²SCAN single point (24 atoms, 192 k-points): 14 s on 16 vCPUs (AMD EPYC).", "r²SCAN single point with band energies (24 atoms, 50 k-points, bands at 75 k-points): 11 s on 16 vCPUs (AMD EPYC).", "r²SCAN single point with band energies (24 atoms, 50 k-points, bands at 5 k-points): 13 s on 4 vCPUs (AMD EPYC).", "r²SCAN+SOC single point with band energies (24 atoms, 50 k-points, with a search for the band edges over many further k-points): 36 s on 16 vCPUs (AMD EPYC).", "Together these used 18 vCPU-minutes."]}}